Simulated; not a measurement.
{"formula": "YZrFe4", "space_group": "F-43m", "property": "electric field gradients and quadrupole couplings", "method": {"name": "r²SCAN", "program": "dft", "known_error": "In our tests on 74 crystals, none a known magnet or with a U, 83 quadrupole couplings lay typically 10% from the measured ones, but small ones can be far off, and in four salts with nearly degenerate d orbitals Fe's Mössbauer splittings were mostly 1.6 to 3 times too large."}, "notes": ["The gradients are for atoms at rest. Vzz is the tensor's principal value of largest size.", "The gradients are those of the magnetic state, whose order, uneven filling of the orbitals or slight distortion can give a site a gradient or an asymmetry that the structure's symmetry forbids. Where it makes a site's atoms differ, the largest is given.", "The remaining notes are on the crystal's structure and ground state.", "r²SCAN puts the magnetic metals Cr, Fe and Co too low in energy beside many of their compounds, so one that has been made can seem unstable, most of all where that element is among its competing phases.", "r²SCAN can give a metal moments that are too large, or that the real one lacks, and can choose the wrong order."], "structure": {"cell": {"a": 7.231}, "sites": [["Y", "4a", 0, 0, 0], ["Zr", "4c", 0.25, 0.25, 0.25], ["Fe", "16e", 0.625, 0.625, 0.625]], "relaxed_in": "r²SCAN", "starting_structure": "a calculated one from the Materials Project"}, "values": {"sites": {"Y": {"Vzz_1e21_V_per_m2": 0.0}, "Zr": {"Vzz_1e21_V_per_m2": 0.0}, "Fe": {"Vzz_1e21_V_per_m2": -5.86, "asymmetry": 0.0, "Vzz_axis": "along ⟨111⟩"}}}, "ground_state": {"method": "r²SCAN", "program": "dft", "energy_above_hull_meV_per_atom": 34, "magnetic_order": "ferrimagnetic"}, "notes_on_the_results": {"notes": ["Among the atoms of Fe, Vzz lies along 4 different directions.", "By Löwdin's projections, Fe's d orbitals hold 6.76 electrons, and dxy + dx²−y² − (dxz + dyz)/2 − dz² is −0.07, with z along the axis of Vzz. These counts move charge from anions to cations, so they compare only between sites with like neighbours, and to about 0.03 electron. A positive imbalance makes Vzz more positive, but uneven p orbitals, which aren't counted, often outweigh it."]}, "run_times": {"this_property": ["r²SCAN single point with electric field gradients (6 atoms, 16×16×16 k-mesh, spin-polarised): 28 s on 16 vCPUs (AMD EPYC).", "r²SCAN single point with electric field gradients (6 atoms, 2,000 k-points, spin-polarised): 53 s on 4 vCPUs (AMD EPYC).", "r²SCAN single point (6 atoms, 1,024 k-points, spin-polarised): 39 s on 4 vCPUs (AMD EPYC).", "Together these used 14 vCPU-minutes."]}}